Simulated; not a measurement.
{"formula": "EuIrSn2", "space_group": "Cmcm", "property": "relaxed structure and formation energy", "method": {"name": "r²SCAN", "program": "dft", "known_error": "On alloys and other crystals with few anions or none in our tests, it missed measured formation enthalpies by 0.05 eV per atom and volumes by 1.5% on average. Its competing phases and elements may have used any of our builds. Put on one zero, their energies agreed within 0.13 meV per atom in nine of ten, but about one magnetic run in fifty ended in another state."}, "notes": ["A learned potential took the relaxation's first steps, and DFT finished it. No distortion of lower symmetry was looked for, except any that an order of spins or orbitals brings, so the crystal may be unstable against one.", "The values with spin–orbit coupling rest on a further run, with no atom moved and the spins started along c. All the others leave it out.", "The hull is built from a list of measured and predicted phases of these elements, in the same method. Most of those were relaxed by a learned potential and then loosely by DFT, which in a few left the potential's cell as it was.", "In our tests the cohesive energies of 22 transition metals missed by 0.4 eV per atom on average, and a compound carries its elements' errors in proportion.", "The states at the Fermi level are averaged over about 0.1 eV.", "Our list of phases has no other structure of this formula, so none was compared.", "So a metal's formation energy can be about 0.1 eV too high for each Sn atom, as our fit to measured intermetallics also finds, with a wide scatter. That changes its energy above the hull only where elemental Sn is a competing phase.", "r²SCAN can choose the wrong magnetic order in a metal."], "caution": "Some of these results are doubtful; see the notes after them.", "structure": {"cell": {"a": 4.382, "b": 11.238, "c": 7.523}, "sites": [["Eu", "4c", 0, 0.065, 0.25], ["Ir", "4c", 0, 0.7884, 0.25], ["Sn", "8f", 0, 0.3513, 0.0481]], "relaxed_in": "r²SCAN", "before_relaxation": {"source": "a calculated one from the Materials Project", "space_group": "Cmcm", "cell": {"a": 4.384, "b": 11.256, "c": 7.562}, "sites": [["Eu", "4c", 0, 0.0648, 0.25], ["Ir", "4c", 0, 0.7886, 0.25], ["Sn", "8f", 0, 0.3506, 0.0481]]}}, "values": {"formation_energy_eV_per_atom": -0.655, "energy_above_hull_meV_per_atom": 0, "cohesive_energy_eV_per_atom": 4.61, "band_gap_eV": 0.0, "states_at_fermi_level_per_eV_per_atom": 0.54, "unenhanced_sommerfeld_coefficient_mJ_per_K2_per_mol_of_atoms": 1.27, "density_g_per_cm3": 10.43, "volume_Å3_per_atom": 23.16, "magnetic_order": "antiferromagnetic", "kind_of_order_is_decided_in_this_method": false, "net_moment_μB_per_formula_unit": 0.0, "formation_energy_with_spin_orbit_eV_per_atom": -0.653, "band_gap_with_spin_orbit_eV": 0.0, "states_at_fermi_level_with_spin_orbit_per_eV_per_atom": 0.75, "dimensions_of_bonding": 3, "is_polar": false, "nearest_neighbours_Å": {"Ir–Sn": 2.74, "Eu–Ir": 3.11}, "neighbours": {"Eu": "3 Ir (1 at 3.11 and 2 at 3.33 Å), 10 Sn (4 at 3.27, 2 at 3.56 and 4 at 3.59 Å) and 2 Eu at 4.04 Å", "Ir": "6 Sn (2 at 2.74 and 4 at 2.76 Å) and 3 Eu (1 at 3.11 and 2 at 3.33 Å)", "Sn": "3 Ir (1 at 2.74 and 2 at 2.76 Å), 4 Sn (1 at 3.04, 2 at 3.24 and 1 at 3.42 Å) and 5 Eu (2 at 3.27, 1 at 3.56 and 2 at 3.59 Å)"}, "lowest_mixture_of_other_formulas": [{"formula": "Eu5Ir4Sn10", "space_group": "P4/mbm", "share_of_atoms": 0.594, "formation_energy_eV_per_atom": -0.632, "structure_is_by_analogy": true}, {"formula": "Eu2Ir3Sn5", "space_group": "Cmc2_1", "share_of_atoms": 0.312, "formation_energy_eV_per_atom": -0.577, "structure_is_by_analogy": true}, {"formula": "EuIrSn", "space_group": "Pnma", "share_of_atoms": 0.094, "formation_energy_eV_per_atom": -0.683, "structure_is_by_analogy": true}], "energy_above_that_mixture_meV_per_atom": -36}, "notes_on_the_results": {"notes": ["The formation energy is relative to distorted bcc Eu (antiferromagnetic in r²SCAN), fcc Ir and grey Sn.", "The relaxed crystal is itself among the listed phases, one from the Materials Project, and the Materials Project or the COD lists a sample in its space group.", "The magnetic order is undecided, since the lowest states are too close to rank with confidence.", "Spin–orbit coupling's change in the states at the Fermi level is so large that it may come from a sharp peak in the density of states, and is then unreliable."]}, "run_times": {"relaxation_and_ground_state": ["r²SCAN single point, 5 runs (8 atoms, spin-polarised): from 14 s (48 k-points) to 28 s (240 k-points, light settings) on 4 vCPUs (AMD EPYC), summing to 1.8 min.", "r²SCAN single point, 9 runs (spin-polarised): from 17 s (16 atoms, 120 k-points, light settings) to 29 s (16 atoms, 144 k-points, light settings) on 16 vCPUs (AMD EPYC), summing to 3.4 min.", "r²SCAN relaxation (8 atoms, 240 k-points, spin-polarised, 6 steps): 24 s on 16 vCPUs (AMD EPYC).", "r²SCAN single point with band energies (16 atoms, 270 k-points, bands at 147 k-points, spin-polarised): 40 s on 16 vCPUs (AMD EPYC).", "r²SCAN single point with density of states (16 atoms, 72 k-points, 576-point k-mesh for the density of states, spin-polarised): 43 s on 16 vCPUs (AMD EPYC).", "r²SCAN+SOC single point with density of states (16 atoms, 72 k-points, 576-point k-mesh for the density of states): 15 min on 16 vCPUs (AMD EPYC).", "Together these used 5.4 vCPU-hours."]}}